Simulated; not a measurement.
{"formula": "KMnRhCl6", "space_group": "P312", "property": "refractive index and optical absorption", "method": {"name": "r²SCAN+U+rVV10 by independent particles, moved to HSE06's gap, without excitons, local fields, phonons or spin–orbit coupling", "program": "dft", "known_error": "We have no test on magnets, and in our tests on 54 other crystals with direct gaps over 1.2 eV, it missed the refractive index measured below the gap by 3% on average."}, "notes": ["In a magnet one shift for all transitions is crude, and those within an ion's own shell, which colour many such crystals, are missing.", "The onsets share the error of HSE06's gap. In our tests on 44 magnetic insulators of 3d metals, HSE06 missed the measured gap, mostly an edge of absorption, by 0.7 eV on average, and was usually too wide.", "The remaining notes are on the crystal's structure and ground state.", "In our tests on five chlorides and bromides, the gap in r²SCAN with a U was up to 1.5 eV too narrow.", "r²SCAN+U+rVV10 can choose the wrong magnetic order, or give one to a crystal that really has none."], "caution": "The crystal's structure or ground state is in some doubt; see the notes after the results.", "values": {"refractive_index_at_long_wavelengths": 1.85, "electronic_permittivity": 3.41, "refractive_index_at_589_nm": 1.9, "refractive_index_at_589_nm_by_polarisation": {"across c": 1.92, "along c": 1.86}, "birefringence_at_long_wavelengths": 0.045, "birefringence_at_589_nm": 0.059, "abbe_number": 19, "onset_of_direct_absorption_at_1_per_μm_eV": 3.38, "onset_above_band_gap_eV": 0.19, "onset_of_direct_absorption_at_10_per_μm_eV": 3.6, "direct_absorption_at_589_nm_per_μm": 0, "efficiency_of_an_ideal_solar_cell_0.5_μm_thick_by_direct_absorption_percent": 1.9}, "structure": {"cell": {"a": 6.321, "c": 6.81}, "sites": [["K", "1a", 0, 0, 0], ["Mn", "1d", "1/3", "2/3", 0.5], ["Rh", "1f", "2/3", "1/3", 0.5], ["Cl", "6l", 0.3738, 0.0217, 0.7006]], "relaxed_in": "r²SCAN+U+rVV10 (U = 1.7 eV on Mn)", "starting_structure": "a calculated one from the Alexandria database"}, "ground_state": {"method": "r²SCAN+U+rVV10", "program": "dft", "energy_above_hull_meV_per_atom": 31, "magnetic_order": "ferromagnetic", "kind_of_order_is_decided_in_this_method": false}, "notes_on_the_results": {"notes": ["Every transition is moved up by 1.18 eV, which makes the least direct gap 3.28 eV, as in HSE06. The band gap in HSE06 is 3.18 eV, and without a phonon or the flip of a spin nothing is absorbed between the two.", "The transition across r²SCAN+U+rVV10's least direct gap, at L, is forbidden or nearly so: its Kane energy 2|p|²/m is under 0.01 eV. The first transition at that point whose mean Kane energy is 1 eV or more lies 2.08 eV higher.", "The polarisations' onsets lie close together: their spread, from where one reaches 1 per μm to where all do, is 0.07 eV.", "Up to 10 eV, the mean ε₂, smoothed by 0.1 eV, has 6 peaks, of which the lowest in energy and the most prominent are 0.98 at 3.7 eV, 2.1 at 4.9 eV, 5.1 at 5.4 eV and 3.8 at 6.6 eV.", "Sunlight (AM1.5G) offers 1.1 mA/cm² above the band gap of 3.18 eV, of which a film 500 nm thick on a mirror, with no reflection at its front, absorbs 0.7 by direct transitions. With only the radiative loss of a perfect absorber with that gap, a film's efficiency would be 1.9%.", "The remaining notes are on the crystal's structure and ground state.", "The magnetic order is undecided, since the lowest states are too close to rank with confidence."]}, "run_times": {"this_property": ["HSE06 single point with band energies (9 atoms, 48 k-points, bands at 6 k-points, spin-polarised): 45 s on 16 vCPUs (AMD EPYC).", "r²SCAN+U+rVV10 single point with independent-particle optics (9 atoms, 192 k-points, 97 bands, k·p interpolation between the k-points, spin-polarised): 1.9 min on 4 vCPUs (AMD EPYC).", "r²SCAN+U+rVV10 single point with independent-particle optics (9 atoms, 192 k-points, 1 k-point for the optics, 27 empty bands, spin-polarised): 3.1 min on 4 vCPUs (Intel Xeon).", "Together these used 32 vCPU-minutes."]}}